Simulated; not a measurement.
{"formula": "YTiSi3", "space_group": "P6_3/mmc", "property": "electric field gradients and quadrupole couplings", "method": {"name": "r²SCAN", "program": "dft", "known_error": "In our tests on 74 crystals, 83 quadrupole couplings of various elements lay typically 10% from the measured ones, and within 25% four times in five, though small ones can be far off."}, "notes": ["The gradients are for atoms at rest. Vzz is the tensor's principal value of largest size. A coupling is the size of eQVzz/h, for the isotope's tabulated quadrupole moment Q (Stone, IAEA, INDC(NDS)-0833, 2021)."], "caution": "Some of these results are doubtful; see the notes after them.", "structure": {"cell": {"a": 6.032, "c": 5.733}, "sites": [["Y", "2c", "1/3", "2/3", 0.25], ["Ti", "2a", 0, 0, 0], ["Si", "6h", 0.7981, 0.5962, 0.25]], "relaxed_in": "r²SCAN", "starting_structure": "a calculated one from the Alexandria database"}, "values": {"sites": {"Y": {"Vzz_1e21_V_per_m2": 2.24, "asymmetry": 0.0}, "Ti": {"Vzz_1e21_V_per_m2": -3.65, "asymmetry": 0.0, "Vzz_axis": "along c", "isotope": "49Ti", "quadrupole_coupling_size_MHz": 21.8, "highest_NQR_line_MHz": 4.68}, "Si": {"Vzz_1e21_V_per_m2": -1.0, "asymmetry": 0.59}}}, "ground_state": {"method": "r²SCAN", "program": "dft", "energy_above_hull_meV_per_atom": 73, "magnetic_order": "none"}, "notes_on_the_results": {"notes": ["At Y and Si, a coarser mesh of k-points may change the gradient by up to a quarter, or by 0.04 × 10²¹ V/m² where it is small."]}, "run_times": {"this_property": ["r²SCAN single point with electric field gradients (10 atoms, 14×14×14 k-mesh): 7 s on 16 vCPUs (Intel Xeon).", "r²SCAN single point with electric field gradients (10 atoms, 11×11×11 k-mesh): 12 s on 4 vCPUs (AMD EPYC).", "Together these used 2.7 vCPU-minutes."]}}